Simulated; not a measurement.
{"formula": "Na3Li(CO3)2", "space_group": "C2/m", "property": "effective masses", "method": {"name": "r²SCAN without spin–orbit coupling or phonons, as the bare bands' conductivity masses, averaged over each edge's carriers at 300 K", "program": "The DFT code and BoltzTraP2 26.3.1", "known_error": "We have no test on bands as narrow as its holes', whose masses depend strongly on the functional, and whose real carriers often hop as small polarons, while in our tests the electrons' masses of 12 semiconductors were 8% off HSE06's."}, "notes": ["A carrier's mass is the harmonic mean over directions.", "The distance to the next band is the least at one k-point, among the states within 0.1 eV of the edge.", "Values are capped at 50 mₑ. A heavier mass is only rough, and the interpolation's noise can make it far too light.", "Coordinates of k are in the reciprocal axes of the conventional cell.", "The remaining notes are on the crystal's structure and ground state.", "The gap in r²SCAN is typically 20 to 30% too narrow, by our tests."], "values": {"electron_mass_mₑ": 0.68, "electron_masses_by_direction_mₑ": {"at 15° from [101]": 0.63, "along b": 0.69, "at 9° from [10−1]": 0.72}, "electron_density_of_states_mass_mₑ": 0.67, "effective_density_of_conduction_states_at_300_K_per_cm3": 1.4e+19, "conduction_bottom_at": "Γ", "distance_to_the_next_conduction_band_eV": 0.81, "hole_mass_mₑ": 3.3, "hole_masses_by_direction_mₑ": {"along b": 1.7, "at 5° from a": 3.5, "at 5° from the normal to the ab plane": "over 50"}, "hole_density_of_states_mass_mₑ": 5.4, "effective_density_of_valence_states_at_300_K_per_cm3": 3.1e+20, "valence_top_at": "zone-boundary point k = (0, 0, 0.5)", "distance_to_the_next_valence_band_eV": 0.09}, "structure": {"cell": {"a": 8.7, "b": 5.09, "c": 5.774, "beta": 102.32}, "sites": [["Na", "2a", 0, 0, 0], ["Na", "4i", 0.333, 0, 0.2664], ["Li", "2c", 0, 0, 0.5], ["C", "4i", 0.3358, 0, 0.7341], ["O", "4i", 0.2075, 0, 0.8113], ["O", "8j", 0.0998, 0.2814, 0.3057]], "relaxed_in": "r²SCAN", "starting_structure": "a calculated one, made by putting other elements into a structure from the Materials Project or the Crystallography Open Database and relaxing it with the learned potential PET-OMat"}, "ground_state": {"method": "r²SCAN", "program": "dft", "energy_above_hull_meV_per_atom": 19, "magnetic_order": "none"}, "notes_on_the_results": {"notes": ["Holes, whose edge lies at the zone-boundary point k = (0, 0, 0.5): 1.68 mₑ along b, 3.46 at 5° from a and 63 at 5° from the normal to the ab plane, with a harmonic mean of 3.33. Their density-of-states mass, with all bands and valleys, is 5.35 mₑ. At the edge's own wavevector, the next band lies 0.20 eV lower. Among the states within 0.1 eV of the edge, that vertical distance falls to about 0.09 eV."]}, "run_times": {"this_property": ["r²SCAN single point with band energies (12 atoms, 72 k-points, bands at 114 k-points): 7 s on 4 vCPUs (AMD EPYC).", "r²SCAN single point with band energies, 4 runs (12 atoms, 72 k-points): from 7 s to 10 s (both of those: bands at 320 k-points) on 16 vCPUs (Intel Xeon), summing to 33 s.", "BoltzTraP2, band interpolation and Boltzmann transport (12 atoms, 3 bands, 515 irreducible k-points): 9 s on 4 vCPUs (AMD EPYC).", "Together these used 9.9 vCPU-minutes."]}}